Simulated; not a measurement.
{"formula": "K2PtO2", "space_group": "Immm", "property": "refractive index and optical absorption", "method": {"name": "r²SCAN by independent particles, moved to HSE06's gap, without excitons, local fields, phonons or spin–orbit coupling", "program": "dft", "known_error": "In our tests on 54 crystals with direct gaps over 1.2 eV, it missed the refractive index measured below the gap by 3% on average, while Abbe numbers were about a quarter too high, and absorption near the edge was often only half the measured."}, "notes": ["If p, d or f levels of Pt form a band edge, spin–orbit coupling mixes them, which can brighten a weak or forbidden transition, though not one that parity forbids, and can shrink the spread between polarisations.", "If this gap lies between the filled and the empty d levels of Pt, excitations within that shell can absorb light far below it.", "The onsets share the error of HSE06's gap. We have no test on such crystals, and in our tests on nine compounds of Pd, Pt or Ir without moments, none an oxide, fluoride or chloride, HSE06 missed the measured gap by 0.3 eV on average, either way.", "Coordinates of k are in the reciprocal axes of the conventional cell.", "The remaining notes are on the crystal's structure and ground state.", "In our tests on compounds of Rh, Ir, Pd, Pt or Au with oxygen or a halogen, the gap in r²SCAN was typically 30 to 50% narrower than HSE06's, which may itself be too wide."], "caution": "Some of these results are doubtful; see the notes after them.", "values": {"refractive_index_at_long_wavelengths": 1.98, "electronic_permittivity": 3.93, "refractive_index_at_589_nm": 2.03, "refractive_index_at_589_nm_by_polarisation": {"along a": 2.17, "along b": 1.99, "along c": 1.93}, "birefringence_at_long_wavelengths": 0.215, "birefringence_at_589_nm": 0.242, "abbe_number": 29, "onset_of_direct_absorption_at_1_per_μm_eV": 4.36, "onset_above_band_gap_eV": 0.81, "onset_of_direct_absorption_at_10_per_μm_eV": 4.72, "direct_absorption_at_589_nm_per_μm": 0, "efficiency_of_an_ideal_solar_cell_0.5_μm_thick_by_direct_absorption_percent": 0.1}, "structure": {"cell": {"a": 3.19, "b": 5.989, "c": 8.588}, "sites": [["K", "4i", 0, 0, 0.3252], ["Pt", "2b", 0, 0.5, 0.5], ["O", "4g", 0, 0.2182, 0]], "relaxed_in": "r²SCAN", "starting_structure": "a calculated one from the Alexandria database"}, "ground_state": {"method": "r²SCAN", "program": "dft", "energy_above_hull_meV_per_atom": 0, "magnetic_order": "none"}, "notes_on_the_results": {"notes": ["Every transition is moved up by 1.41 eV, which makes the least direct gap 3.70 eV, as in HSE06. The band gap in HSE06 is 3.55 eV, and without phonons nothing is absorbed between the two.", "The transition across r²SCAN's least direct gap, at the zone-boundary point k = (0.5, 0.5, 0.5), is weak: its Kane energy 2|p|²/m is 0.02 eV, as a mean over polarisations (0.05 along a, 0.00 along b and 0.00 along c). No transition at that point up to 3.0 eV higher has a mean Kane energy of 1 eV.", "Direct absorption that is under 1 per μm, but can still matter in a thick piece, begins at the least direct gap of 3.70 eV.", "Some polarisation reaches 1 per μm at 3.73 eV, but from 3.85 to 4.33 eV none does, and only at 4.63 eV do they all. By axis, it is first reached at 3.73 eV along a, 4.34 eV along b and 4.63 eV along c. In between, the strongest absorption falls back to 0.12 per μm, at 4.00 eV.", "Up to 11 eV, the mean ε₂, smoothed by 0.1 eV, has peaks of 7.7 at 6.6 eV and 7.6 at 7.6 eV.", "A weaker band lies below the main absorption, and the onset at 1 per μm may be either's.", "The remaining notes are on the crystal's structure and ground state.", "An estimate puts this formula's other structure higher. It rests on a stored DFT result in the DFT code's r²SCAN+rVV10, shifted by a fit to the scale of the DFT code's r²SCAN. Only the shift depends on a structure that a learned potential relaxed."]}, "run_times": {"this_property": ["HSE06 single point with band energies (5 atoms, 135 k-points, bands at 6 k-points): 9 s on 16 vCPUs (AMD EPYC).", "r²SCAN single point with independent-particle optics (5 atoms, 288 k-points, 144-point k-mesh for the optics, 47 bands, k·p interpolation between the k-points): 23 s on 4 vCPUs (AMD EPYC).", "r²SCAN single point with independent-particle optics (5 atoms, 288 k-points, 1 k-point for the optics, 14 empty bands): 6 s on 4 vCPUs (AMD EPYC).", "Together these used 4.3 vCPU-minutes."]}}